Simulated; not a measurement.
{"formula": "Sc3Cu3Sb4", "space_group": "I-43d", "property": "refractive index and optical absorption", "method": {"name": "r²SCAN by independent particles, moved to HSE06's gap, without excitons, local fields, phonons or spin–orbit coupling", "program": "dft", "known_error": "In our tests on 54 crystals with direct gaps over 1.2 eV, it missed the refractive index measured below the gap by 3% on average, while Abbe numbers were about a quarter too high, and absorption near the edge was often only half the measured."}, "notes": ["If p, d or f levels of Sb form a band edge, spin–orbit coupling mixes them, which can brighten a weak or forbidden transition, though not one that parity forbids.", "The onsets share the error of HSE06's gap. In our tests on 80 compounds of Cu or Ag, HSE06 missed the measured gap by 0.35 eV on average, and was usually too narrow."], "caution": "Some of these results are doubtful; see the notes after them.", "structure": {"cell": {"a": 9.282}, "sites": [["Sc", "12a", 0.375, 0, 0.25], ["Cu", "12b", 0.875, 0, 0.25], ["Sb", "16c", 0.0791, 0.0791, 0.0791]], "relaxed_in": "r²SCAN", "starting_structure": "a calculated one from the Alexandria database"}, "values": {"refractive_index_at_long_wavelengths": 5.13, "electronic_permittivity": 26.3, "refractive_index_at_589_nm": 4.78, "abbe_number": null, "onset_of_direct_absorption_at_1_per_μm_eV": 0.76, "onset_above_band_gap_eV": 0.2, "onset_of_direct_absorption_at_10_per_μm_eV": 1.17, "direct_absorption_at_589_nm_per_μm": 70, "efficiency_of_an_ideal_solar_cell_0.5_μm_thick_by_direct_absorption_percent": 15.4}, "ground_state": {"method": "r²SCAN", "program": "dft", "energy_above_hull_meV_per_atom": 50, "magnetic_order": "none"}, "notes_on_the_results": {"notes": ["Every transition is moved up by 0.23 eV, which makes the least direct gap 0.64 eV, as in HSE06. The band gap in HSE06 is 0.56 eV, and without phonons nothing is absorbed between the two.", "The transition across r²SCAN's least direct gap, at Γ, is weak: its Kane energy 2|p|²/m is 0.15 eV, as a mean over polarisations. Several states lie at each end, and the Kane energy is summed over those at one end. The first transition at that point whose mean Kane energy is 1 eV or more lies 0.70 eV higher.", "Up to 8 eV, the mean ε₂, smoothed by 0.1 eV, has a peak of 35 at 1.9 eV.", "Light of 589 nm lies above the direct gap, so the index there is the real part of a complex one, which we haven't tested and which can change fast with the wavelength. The index doesn't rise from 656 nm to 486, where it is 5.51 and 3.90, so it has no Abbe number.", "Sunlight (AM1.5G) offers 64.5 mA/cm² above the band gap of 0.56 eV, of which a film 500 nm thick on a mirror, with no reflection at its front, absorbs 57.8 by direct transitions. With only the radiative loss of a perfect absorber with that gap, a film's efficiency would be 15.4%.", "Spin–orbit coupling, which is left out, narrows the least direct gap by 0.09 eV, and may move the onsets by as much.", "The remaining notes are on the crystal's structure and ground state.", "The ground state's band edges weren't searched for again with spin–orbit coupling, so its gap with that may be too wide.", "In r²SCAN, a gap as narrow as this crystal's is often half the real one, or less."]}, "run_times": {"this_property": ["HSE06 single point with band energies (20 atoms, 32 k-points, bands at 1 k-point): 54 s on 16 vCPUs (AMD EPYC).", "r²SCAN single point with independent-particle optics (20 atoms, 5×5×5 k-mesh, 257 bands, k·p interpolation between the k-points): 1.8 min on 4 vCPUs (AMD EPYC).", "r²SCAN single point with independent-particle optics (20 atoms, 5×5×5 k-mesh, 1 k-point for the optics, 55 empty bands): 46 s on 4 vCPUs (AMD EPYC).", "Together these used 25 vCPU-minutes."]}}